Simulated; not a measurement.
{"formula": "InSn4", "space_group": "Immm", "property": "electric field gradients and quadrupole couplings", "method": {"name": "r²SCAN", "program": "dft", "known_error": "In our tests on 74 crystals, 83 quadrupole couplings of various elements lay typically 10% from the measured ones, and within 25% four times in five, though small ones can be far off."}, "notes": ["The gradients are for atoms at rest. Vzz is the tensor's principal value of largest size. A coupling is the size of eQVzz/h, for the isotope's tabulated quadrupole moment Q (Stone, IAEA, INDC(NDS)-0833, 2021). A site's number counts its element's sites in the structure's order.", "Spin–orbit coupling is left out, which can move the gradients at and beside In and Sn. In our tests it moved some heavy elements' by next to nothing, and Bi's in Bi₂Se₃ by over half.", "The remaining notes are on the crystal's structure and ground state.", "r²SCAN puts grey tin, the reference for Sn, about 0.1 eV per atom too far below white tin, the metal (against the real difference in Mehl et al., arXiv:2010.07168). So a metal's formation energy can be about 0.1 eV too high for each Sn atom, as our fit to measured intermetallics also finds, with a wide scatter. That changes its energy above the hull only where elemental Sn is a competing phase."], "caution": "Some of these results are doubtful; see the notes after them.", "values": {"sites": {"In": {"Vzz_1e21_V_per_m2": 3.69, "asymmetry": 0.14, "Vzz_axis": "along b", "isotope": "115In", "quadrupole_coupling_size_MHz": 68.9, "highest_NQR_line_MHz": 11.5}, "Sn1": {"Vzz_1e21_V_per_m2": 4.01, "asymmetry": 0.64}, "Sn2": {"Vzz_1e21_V_per_m2": -1.94, "asymmetry": 0.92}}}, "structure": {"cell": {"a": 3.26, "b": 5.099, "c": 16.404}, "sites": [["In", "2a", 0, 0, 0], ["Sn", "4i", 0, 0, 0.1971], ["Sn", "4i", 0, 0, 0.3952]], "relaxed_in": "r²SCAN", "starting_structure": "a calculated one from the Alexandria database"}, "ground_state": {"method": "r²SCAN", "program": "dft", "energy_above_hull_meV_per_atom": 193, "magnetic_order": "none"}, "notes_on_the_results": {"notes": ["By Löwdin's projections, In's p orbital along the axis of Vzz holds 0.52 electrons, and the two across it 0.57 each on average. These counts move charge from anions to cations, so they compare only between sites with like neighbours, and to about 0.03 electron. In our tests an imbalance of under 0.2 electron followed the gradient poorly.", "At Sn1 and Sn2, a coarser mesh of k-points may change the gradient by up to a quarter, or by 0.04 × 10²¹ V/m² where it is small.", "Where the asymmetry is near 1, Vzz's sign and axis say little.", "The remaining notes are on the crystal's structure and ground state.", "Another structure of this formula, one from the Materials Project in space group Cmmm, lies 87 meV per atom below the crystal."]}, "run_times": {"this_property": ["r²SCAN single point with electric field gradients (5 atoms, 3,125 k-points): 14 s on 16 vCPUs (AMD EPYC).", "r²SCAN single point with electric field gradients (5 atoms, 1,620 k-points): 25 s on 4 vCPUs (AMD EPYC).", "r²SCAN single point (5 atoms, 768 k-points): 23 s on 4 vCPUs (AMD EPYC).", "Together these used 6.9 vCPU-minutes."]}}